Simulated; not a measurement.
{"formula": "SrW0.5Mo0.5O4", "space_group": "I4_1/a", "property": "random alloy", "of": {"alloy": "SrW1-xMoxO4", "x": 0.5}, "method": {"name": "r²SCAN on a special quasirandom cell of 120 atoms, at 0 K and without the entropy of mixing; the gap is HSE06's without spin–orbit coupling, self-consistent on one k-point, plus what a dense mesh adds in the end members, and with degenerate band edges averaged", "program": "The DFT code, and icet 4.0 for the arrangement", "known_error": "In our tests on 35 oxides of early transition metals to which it gave over 4 eV, HSE06's gap was always wider than the measured one, mostly an edge of absorption, by 1.0 eV on average; in 15 alloys, mostly of tetrahedral semiconductors, its bowing was 0.2 eV off on average."}, "notes": ["A point with no name holds a band edge of an end member, and in the alloy may lie on a valley's slope.", "In our tests two codes' mixing energies differed by up to 1.3 meV per atom, which here would be 0.03 eV in the interaction parameter.", "The distances are means over each shared site's 4 nearest atoms.", "The formation energy is relative to fcc Sr (ferromagnetic in r²SCAN, unlike the real metal; the moments lower that metal by about 8 meV per Sr atom), bcc Mo, bcc W and O₂ molecules.", "Coordinates of k are in the reciprocal axes of the conventional cell."], "structure": {"origin_choice": 2, "cell": {"a": 5.422, "c": 11.956}, "sites": [["Sr", "4a", 0, 0.25, 0.125], [{"W": 0.5, "Mo": 0.5}, "4b", 0, 0.25, 0.625], ["O", "16f", 0.1395, 0.0144, 0.7071]], "relaxed_in": "r²SCAN", "starting_structure": "one between the relaxed SrWO4 and SrMoO4, both begun in the structure of SrWO4, which is a calculated one from the Materials Project"}, "values": {"band_gap_eV": 5.39, "band_gap_with_spin_orbit_eV": 5.37, "gap_type": "direct", "valence_top_at": "Γ", "conduction_bottom_at": "Γ", "gaps_to_the_conduction_edge_at_other_points_eV": {"near k = (0.36, 0.54, 0)": 5.61}, "bowing_at_this_x_eV": 1.06, "end_members_gaps_in_this_structure_eV": {"SrWO4": 6.07, "SrMoO4": 5.25}, "mixing_energy_meV_per_atom": 0.1, "interaction_parameter_eV_per_shared_site": 0.002, "formation_energy_eV_per_atom": -2.831, "density_g_per_cm3": 5.51, "volume_Å3_per_atom": 14.65, "volume_above_vegards_law_percent": 0.0, "mean_nearest_neighbour_distances_Å": {"W–O": 1.79, "Mo–O": 1.77}}, "ground_state": {"method": "r²SCAN", "program": "dft", "energy_above_hull_meV_per_atom": 0}, "notes_on_the_results": {"notes": ["The gap with spin–orbit coupling is HSE06's, less the 0.02 eV that the coupling takes from r²SCAN's gap in this cell.", "The structure is the supercell's average, in SrWO4's symmetry, and the atoms lie up to 0.01 Å from its sites. A learned potential took the relaxation's first steps, and DFT finished it."]}, "run_times": {"this_property": ["r²SCAN single point, 7 runs (12 atoms): from 3 s (32 k-points) to 13 s (200 k-points) on 4 vCPUs (AMD EPYC), summing to 57 s.", "r²SCAN relaxation, 2 runs (12 atoms, 75 k-points, 5 steps): 6 to 11 s each on 4 vCPUs (AMD EPYC).", "r²SCAN relaxation (120 atoms, 2×2×2 k-mesh, 4 steps): 92 s on 16 vCPUs (AMD EPYC).", "r²SCAN single point with band energies, 6 runs (12 atoms): from 6 s (75 k-points, bands at 3 k-points) to 12 s (75 k-points, bands at 49 k-points) on 4 vCPUs (AMD EPYC), summing to 49 s.", "r²SCAN single point with band energies (120 atoms, 1 k-point, bands at 5 k-points): 51 s on 16 vCPUs (AMD EPYC).", "r²SCAN+SOC single point with band energies, 3 runs (12 atoms): from 7 s (32 k-points, bands at 6 k-points) to 13 s (10 k-points, bands at 2 k-points) on 4 vCPUs (AMD EPYC), summing to 32 s.", "r²SCAN+SOC single point with band energies (120 atoms, 1 k-point, bands at 1 k-point): 95 s on 16 vCPUs (AMD EPYC).", "The learned potential PET-MAD, first guess at the structure, which DFT may not use (12 atoms): 11 s on 4 vCPUs (Intel Xeon).", "The learned potential PET-MAD, relaxations of the shaken end members, with the choice of their supercell (120 atoms): 36 s on 4 vCPUs (Intel Xeon).", "HSE06 single point with band energies, 4 runs (12 atoms, bands at 2 k-points): from 13 s (32 k-points) to 23 s (10 k-points) on 16 vCPUs (AMD EPYC), summing to 69 s.", "icet and the learned potential PET-MAD, search for a special quasirandom structure, and its relaxation to start DFT from (120 atoms): 32 s on 4 vCPUs (Intel Xeon).", "HSE06 single point with unfolded bands (120 atoms, 1 k-point, bands at 2 k-points): 36 min on 16 vCPUs (AMD EPYC).", "Together these used 11 vCPU-hours.", "Of these, the runs added for a random alloy's supercell (methods run: r²SCAN, a learned potential, HSE06, r²SCAN+SOC) used 11 vCPU-hours.", "A calculation may also rest on runs that weren't added for it.", "Its runs, timed or not, include those on its pure end members."]}}